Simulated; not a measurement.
{"formula": "Pb4Zr3TiO12", "space_group": "Pm", "property": "electronic permittivity and Born charges", "method": {"name": "HSE06 perturbation theory, with the ions held, on the structure from r²SCAN", "program": "dft", "known_error": "In our tests of HSE06 on 19 crystals without moments, the electronic permittivity was typically 2% from the measured one, and at worst 35% too low."}, "notes": ["Those differ slightly, which adds to the error of any difference between the runs, and can by itself fail a check.", "The indices and the reflectance, at normal incidence, hold well below the gap and above the vibrations, and the polarisability is by Clausius and Mossotti's relation. A single permittivity is a mean over directions, and the single index and the reflectance follow from the mean electronic permittivity. The principal indices are listed lowest first, and the birefringence is their spread.", "Tensors have x along a and y in the plane of a and b, and a Born tensor is that of the atom at its site's listed position, with a row for each direction of the field. An element's sites are numbered in the structure's order.", "The structure's stability wasn't tested in HSE06.", "The values leave out spin–orbit coupling.", "The remaining notes are on the crystal's structure and ground state.", "In a wide-gap oxide of Ti, V, Nb, Ta, Mo or W, the gap in r²SCAN is typically 0 to 15% below the measured edge of absorption, by our tests.", "With spin–orbit coupling a gap in r²SCAN is usually too narrow, so it needn't be nearer the real one than the gap without."], "caution": "Some of these results are doubtful; see the notes after them.", "values": {"electronic_permittivity": 5.27, "refractive_index": 2.29, "principal_refractive_indices": [2.255, 2.311, 2.317], "birefringence": 0.062, "reflectance_below_the_gap": 0.154, "electronic_polarisability_Å3_per_formula_unit": 39.8, "electronic_permittivity_tensor": [[5.2, 0, 0.14], [0, 5.34, 0], [0.14, 0, 5.26]], "born_charges_e": [{"site": "Pb1", "mean": 3.33, "tensor": [[3.24, 0, 0.04], [0, 3.37, 0], [0.03, 0, 3.38]]}, {"site": "Pb2", "mean": 3.41, "tensor": [[3.22, 0, 0.12], [0, 3.43, 0], [-0.02, 0, 3.57]]}, {"site": "Pb3", "mean": 3.39, "tensor": [[3.22, 0.13, 0], [0, 3.5, -0.11], [0.06, -0.12, 3.46]]}, {"site": "Zr1", "mean": 5.76, "tensor": [[5.66, 0, 0.23], [0, 6.12, 0], [0.31, 0, 5.49]]}, {"site": "Zr2", "mean": 5.76, "tensor": [[5.75, -0.09, 0.28], [-0.12, 5.84, -0.06], [0.22, 0.06, 5.68]]}, {"site": "Ti", "mean": 5.3, "tensor": [[5.17, 0, 0.44], [0, 5.43, 0], [0.6, 0, 5.3]]}, {"site": "O1", "mean": -2.98, "tensor": [[-4.37, 0, -0.4], [0, -1.96, 0], [-0.37, 0, -2.62]]}, {"site": "O2", "mean": -2.8, "tensor": [[-4.38, 0, -0.49], [0, -1.96, 0], [-0.63, 0, -2.08]]}, {"site": "O3", "mean": -3.04, "tensor": [[-4.42, 0.1, -0.32], [0.14, -2.18, 0], [-0.29, -0.05, -2.52]]}, {"site": "O4", "mean": -3.02, "tensor": [[-2.24, 0.35, 0.03], [0.35, -3.72, 1.04], [0.02, 1.06, -3.1]]}, {"site": "O5", "mean": -3.02, "tensor": [[-2.2, 0.49, -0.16], [0.47, -3.51, 1.17], [-0.09, 1.11, -3.36]]}, {"site": "O6", "mean": -3.06, "tensor": [[-2.13, -0.3, 0.1], [-0.32, -3.78, -1.1], [0.07, -1.12, -3.27]]}, {"site": "O7", "mean": -3.02, "tensor": [[-2.25, -0.2, 0.09], [-0.2, -3.37, -0.93], [0.05, -0.99, -3.42]]}]}, "structure": {"cell": {"a": 4.212, "b": 11.591, "c": 5.823, "beta": 91.01}, "sites": [["Pb", "1a", 0, 0, 0], ["Pb", "1b", -0.0028, 0.5, -0.0048], ["Pb", "2c", 0.9923, 0.2619, 0.4875], ["Zr", "1a", 0.5539, 0, 0.4537], ["Zr", "2c", 0.552, 0.2543, 0.9497], ["Ti", "1b", 0.532, 0.5, 0.451], ["O", "1a", 0.0767, 0, 0.4091], ["O", "1b", 0.1089, 0.5, 0.4264], ["O", "2c", 0.0753, 0.2604, 0.916], ["O", "2c", 0.6038, 0.1205, 0.1707], ["O", "2c", 0.6057, 0.3793, 0.6688], ["O", "2c", 0.6053, 0.1352, 0.6739], ["O", "2c", 0.6121, 0.3836, 0.1927]], "relaxed_in": "r²SCAN", "starting_structure": "a calculated one from the Materials Project"}, "ground_state": {"method": "r²SCAN", "program": "dft", "energy_above_hull_meV_per_atom": 31, "magnetic_order": "none"}, "notes_on_the_results": {"notes": ["The field's k-mesh was a little too coarse. So HSE06's response is corrected by two thirds of the change that r²SCAN shows from that mesh to a converged one, since HSE06's electronic permittivity changed by about that share in our tests. Uncorrected, the mean electronic permittivity is 5.12."]}, "run_times": {"this_property": ["HSE06 single point (20 atoms, 8 k-points): 23 s on 16 vCPUs (AMD EPYC).", "HSE06 DFPT permittivity and Born charges with their ground state (20 atoms, 8 k-points): 8.3 min on 16 vCPUs (AMD EPYC).", "r²SCAN DFPT permittivity and Born charges with their ground state (20 atoms, 8 k-points): 50 s on 16 vCPUs (AMD EPYC).", "r²SCAN DFPT permittivity and Born charges with their ground state (20 atoms, 40 k-points, further k-points of its own for the field's response): 4 s on one H100 GPU.", "Together these used 2.5 vCPU-hours and 4 s of an H100."]}}